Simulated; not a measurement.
{"formula": "CoCrRuO6", "space_group": "P4_2nm", "property": "magnetocrystalline anisotropy and orbital moments", "method": {"name": "r²SCAN with spin–orbit coupling, by second variation with a local stand-in for r²SCAN's exchange–correlation kernel in the spins' response", "program": "dft", "known_error": "On 20 ferromagnetic metals in our tests, given their measured structures and orders, it had the measured easy direction for 15 and the anisotropy constant within a factor of two for 10, but another order can reverse its sign."}, "notes": ["These values belong to the calculated collinear order, which may well not be the real one, and another order would have others.", "The finest k-mesh has 1,728 points, with 102 empty bands and a smearing of 0.1 eV.", "An element's sites are numbered as they come in the structure.", "The remaining notes are on the crystal's structure and ground state.", "r²SCAN+U can choose the wrong magnetic order, or give one to a crystal that really has none."], "caution": "The crystal's structure or ground state is in some doubt; see the notes after the results.", "values": {"anisotropy_constant_MJ_per_m3": null}, "structure": {"cell": {"a": 4.403, "c": 8.853}, "sites": [["Co", "2a", 0, 0, 0], ["Cr", "2a", 0, 0, 0.3336], ["Ru", "2a", 0, 0, 0.6655], ["O", "4c", 0.1961, 0.1961, 0.8365], ["O", "4c", 0.1969, 0.1969, 0.1645], ["O", "4c", 0.199, 0.199, 0.4972]], "relaxed_in": "r²SCAN+U (U = 2.3 eV on Co and 1 eV on Cr)", "starting_structure": "a calculated one from the Alexandria database"}, "ground_state": {"method": "r²SCAN+U", "program": "dft", "energy_above_hull_meV_per_atom": 53, "magnetic_order": "ferromagnetic", "kind_of_order_is_decided_in_this_method": false}, "notes_on_the_results": {"notes": ["None of the figures below is given as a value, since it is an oxide or a halide that comes out as a metal, which is often false and then spoils the anisotropy.", "Spin–orbit coupling is added to the collinear state by second variation. In r²SCAN the spin moments within atomic spheres are Co −0.15, Cr 1.82, O1 −0.05, O3 −0.06 μB. This calculation leaves out the U, so its moments and gap differ from the ground state's. The net spin moment gives μ₀M = 0.25 T. The magnetic atoms are taken to be those of Cr and Ru.", "The spins come out lying in the plane at right angles to c. Along c they cost 0.211 meV per magnetic atom more, so K = −0.79 MJ/m³, to within about 0.10 from the k-points and their smearing.", "Orbital moments within atomic spheres, in second variation, with the spins along c and then along a, and positive where parallel to the atom's spin: Co 0.009 and 0.006; Cr −0.033 and −0.034; Ru 0.021 and 0.022 μB.", "The remaining notes are on the crystal's structure and ground state.", "The magnetic order is undecided, since the lowest states are too close to rank with confidence.", "The crystal comes out as a metal with its U, which suits insulators: a U favours moments, and an order of charges or orbitals that would open a gap can be missed.", "The ground state leaves out spin–orbit coupling, which is strong on Ru, and can change or remove the moments, and with them the order and any gap."]}, "run_times": {"this_property": ["r²SCAN single point with force-theorem magnetic anisotropy, 2 runs (18 atoms, 216 k-points, spin-polarised): 91 s and 3.5 min (1,728-point k-mesh for the non-self-consistent bands) on 16 vCPUs (Intel Xeon).", "pymatgen, Ewald sums of magnetic dipoles: 1 s on 4 vCPUs (AMD EPYC).", "Together these used 81 vCPU-minutes."]}}